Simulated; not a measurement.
{"formula": "K3CeSb2Te6", "space_group": "C2/m", "property": "effective masses", "method": {"name": "r²SCAN+rVV10 without spin–orbit coupling or phonons, as the bare bands' conductivity masses, averaged over each edge's carriers at 300 K", "program": "The DFT code and BoltzTraP2 26.3.1"}, "notes": ["A carrier's mass is the harmonic mean over directions.", "The distance to the next band is the least at one k-point, among the states within 0.1 eV of the edge.", "A density-of-states mass is that of one band with both spins which would hold as many carriers.", "Spin–orbit coupling on its heavy atoms can change the masses markedly.", "The moments are held in their order, which a real crystal may have lost at 300 K. Another order, even of nearly the same energy, can halve or double a heavy mass.", "Values are capped at 50 mₑ. A heavier mass is only rough, and the interpolation's noise can make it far too light.", "Coordinates of k are in the reciprocal axes of the conventional cell.", "The remaining notes are on the crystal's structure and ground state.", "r²SCAN leaves the 4f electron of trivalent Ce at the Fermi level, which can make an insulator a metal. A partly filled 4f shell has several states in r²SCAN, and a calculation can end in one that is up to 0.1 eV per atom above the lowest.", "With spin–orbit coupling a gap in r²SCAN+rVV10 is usually too narrow, so it needn't be nearer the real one than the gap without.", "r²SCAN+rVV10 can choose the wrong magnetic order, or give one to a crystal that really has none."], "caution": "Some of these results are doubtful; see the notes after them.", "structure": {"cell": {"a": 7.846, "b": 13.594, "c": 8.527, "beta": 107.91}, "sites": [["K", "2a", 0, 0, 0], ["K", "4g", 0, 0.3357, 0], ["Ce", "2d", 0, 0.5, 0.5], ["Sb", "4h", 0, 0.1672, 0.5], ["Te", "4i", 0.2266, 0, 0.7113], ["Te", "8j", 0.2428, 0.328, 0.712]], "relaxed_in": "r²SCAN+rVV10", "starting_structure": "a calculated one from the Alexandria database"}, "values": {"electron_mass_mₑ": 4.7, "electron_masses_by_direction_mₑ": {"along b": 3.2, "along a": 3.3, "normal to the ab plane": "over 50"}, "electron_density_of_states_mass_mₑ": 3.6, "effective_density_of_conduction_states_at_300_K_per_cm3": 1.7e+20, "conduction_bottom_at": "Γ", "distance_to_the_next_conduction_band_of_its_spin_eV": 0.0, "distance_to_the_conduction_bottom_of_the_other_spin_eV": 0.1, "hole_mass_mₑ": "over 50", "hole_masses_by_direction_mₑ": {"along [10−1]": "over 50", "along b": "over 50", "at 6° from [101]": "over 50"}, "hole_density_of_states_mass_mₑ": 20, "effective_density_of_valence_states_at_300_K_per_cm3": 2.2e+21, "valence_top_at": "zone-boundary point k = (0, 1, 0)", "distance_to_the_next_valence_band_of_its_spin_eV": 0.69, "distance_to_the_valence_top_of_the_other_spin_eV": 0.69}, "ground_state": {"method": "r²SCAN+rVV10", "program": "dft", "energy_above_hull_meV_per_atom": 8, "magnetic_order": "ferromagnetic", "kind_of_order_is_decided_in_this_method": false}, "notes_on_the_results": {"notes": ["Electrons, whose edge lies at Γ: 3.18 mₑ along b, 3.29 along a and 71 normal to the ab plane, with a harmonic mean of 4.74. Their density-of-states mass, that of one band with both spins which would hold as many carriers as all their valleys do, is 3.60 mₑ. At the edge's own wavevector, the next band of its spin lies 0.14 eV higher. Among the states within 0.1 eV of the edge, that vertical distance falls to zero. The other spin's edge lies about 0.10 eV higher.", "The valence band comes within 0.02 eV of its top at Γ too.", "Holes, whose edge lies at the zone-boundary point k = (0, 1, 0): 8800 mₑ along [10−1], 11000 along b and 14000 at 6° from [101], with a harmonic mean of 11000. Their band comes within 0.02 eV of that edge at Γ, where the gap counts as direct. Their density-of-states mass, that of one band with both spins which would hold as many carriers as all their valleys do, is 19.6 mₑ. At the edge's own wavevector, the next band of its spin lies 0.69 eV lower. Among the states within 0.1 eV of the edge, that vertical distance is no smaller. The other spin's edge lies about 0.69 eV lower.", "HSE06 puts the conduction bottom at zone-boundary point k = (0, 0, 0.5), so the electrons' masses may differ from these.", "The gap of these bands, 1.00 eV, is well under HSE06's, 2.03, so their edges may be other states than the real ones, or have other shapes.", "The conduction band may be cerium's 4f, which r²SCAN misplaces.", "The remaining notes are on the crystal's structure and ground state.", "The magnetic order is undecided, since the lowest states are too close to rank with confidence.", "The magnetic order is in doubt, since the runs that ranked the orders may have filled the orbitals differently.", "Beside the open 4f shell of trivalent Ce, the gap in r²SCAN+rVV10 usually opens at the 4f levels, and one of this size was typically a third of HSE06's in our tests."], "on_the_method": {"known_error": "We have no test on magnets or on bands as narrow as its electrons' and holes', whose masses depend strongly on the functional, and whose real carriers often hop as small polarons."}}, "run_times": {"this_property": ["r²SCAN+rVV10 single point with band energies, 7 runs (12 atoms, 100 k-points, spin-polarised): from 81 s (bands at 1 k-point) to 3.8 min (bands at 320 k-points) on 16 vCPUs (Intel Xeon), summing to 17 min.", "BoltzTraP2, band interpolation and Boltzmann transport (12 atoms, 9 bands, 525 irreducible k-points): 6 s on 4 vCPUs (AMD EPYC).", "Together these used 4.6 vCPU-hours."]}}